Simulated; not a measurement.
{"formula": "Y5Co2Pt", "space_group": "I4/mcm", "property": "altermagnetism and spin splitting", "method": {"name": "r²SCAN", "program": "dft", "known_error": "Its classing of a given order agreed with a second analysis for all 137 antiferromagnets in our tests, so it is as sure as the calculated order and structure."}, "notes": ["The values leave out spin–orbit coupling.", "The remaining notes are on the crystal's structure and ground state.", "r²SCAN puts the magnetic metals Cr, Fe and Co too low in energy beside many of their compounds, so one that has been made can seem unstable, most of all where that element is among its competing phases.", "r²SCAN can give a metal moments that are too large, or that the real one lacks, and can choose the wrong order."], "caution": "The crystal's structure or ground state is in some doubt; see the notes after the results.", "structure": {"cell": {"a": 7.138, "c": 14.584}, "sites": [["Y", "4c", 0, 0, 0], ["Y", "16l", 0.1773, 0.6773, 0.1424], ["Co", "8h", 0.3919, 0.8919, 0], ["Pt", "4a", 0, 0, 0.25]], "relaxed_in": "r²SCAN", "starting_structure": "a calculated one from the Alexandria database"}, "values": {"is_altermagnet": false, "largest_spin_moment_within_a_sphere_μB": 1.19, "best_other_order_less_best_altermagnet_meV_per_magnetic_atom": -30}, "ground_state": {"method": "r²SCAN", "program": "dft", "energy_above_hull_meV_per_atom": 40, "magnetic_order": "antiferromagnetic"}, "notes_on_the_results": {"notes": ["In the calculated order, spins are parallel out to 2.18 Å, and opposed in half of the Co–Co pairs at 4.10 Å and in all at 5.80 Å. The real crystal's pattern can be another.", "It isn't an altermagnet, since a translation takes one spin's atoms to the other's, which makes the two spins' bands the same at every k-point. Of the orders that were searched, the best altermagnet lies 30 meV per Co higher. That compares the best order of each sort on the structure and k-points of the search's rougher runs, and so leaves out what each gains by relaxing.", "The remaining notes are on the crystal's structure and ground state.", "In its magnetic order, a distortion strains the crystal by up to 1.0%, which is averaged out in the structure that is given."]}}